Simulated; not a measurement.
{"formula": "La2MnPd3Sb4", "space_group": "P-4m2", "property": "relaxed structure and formation energy", "method": {"name": "r²SCAN", "program": "dft", "known_error": "On magnetic metals in our tests, it missed measured formation enthalpies by 0.08 eV per atom and volumes by 2% on average. Its competing phases and elements may have used any of our builds. Put on one zero, their energies agreed within 0.13 meV per atom in nine of ten, but about one magnetic run in fifty ended in another state."}, "notes": ["A learned potential took the relaxation's first steps, and DFT finished it. No distortion of lower symmetry was looked for, except any that an order of spins or orbitals brings, so the crystal may be unstable against one.", "The values with spin–orbit coupling rest on a further run, with no atom moved and the spins started along c. All the others leave it out.", "The hull is built from a list of measured and predicted phases of these elements, in the same method. Most of those were relaxed by a learned potential and then loosely by DFT, which in a few left the potential's cell as it was.", "In our tests the cohesive energies of 22 transition metals missed by 0.4 eV per atom on average, and a compound carries its elements' errors in proportion.", "The states at the Fermi level are averaged over about 0.1 eV.", "A label such as Pd1 counts that element's sites, in the structure's order.", "Our list of phases has no other structure of this formula, so none was compared.", "r²SCAN can give a metal moments that are too large, or that the real one lacks, and can choose the wrong order."], "structure": {"cell": {"a": 4.538, "c": 11.269}, "sites": [["La", "2g", 0, 0.5, 0.2489], ["Mn", "1a", 0, 0, 0], ["Pd", "1b", 0.5, 0.5, 0], ["Pd", "2g", 0, 0.5, 0.6325], ["Sb", "1c", 0.5, 0.5, 0.5], ["Sb", "1d", 0, 0, 0.5], ["Sb", "2g", 0, 0.5, 0.8648]], "relaxed_in": "r²SCAN", "before_relaxation": {"source": "a calculated one from the Alexandria database", "space_group": "P-4m2", "cell": {"a": 4.609, "c": 10.976}, "sites": [["La", "2g", 0, 0.5, 0.2473], ["Mn", "1a", 0, 0, 0], ["Pd", "1b", 0.5, 0.5, 0], ["Pd", "2g", 0, 0.5, 0.6299], ["Sb", "1c", 0.5, 0.5, 0.5], ["Sb", "1d", 0, 0, 0.5], ["Sb", "2g", 0, 0.5, 0.869]]}}, "values": {"formation_energy_eV_per_atom": -0.88, "energy_above_hull_meV_per_atom": 48, "cohesive_energy_eV_per_atom": 4.24, "band_gap_eV": 0.0, "states_at_fermi_level_per_eV_per_atom": 0.29, "unenhanced_sommerfeld_coefficient_mJ_per_K2_per_mol_of_atoms": 0.69, "density_g_per_cm3": 8.15, "volume_Å3_per_atom": 23.21, "magnetic_order": "antiferromagnetic", "kind_of_order_is_decided_in_this_method": true, "net_moment_μB_per_formula_unit": 0.0, "formation_energy_with_spin_orbit_eV_per_atom": -0.875, "band_gap_with_spin_orbit_eV": 0.0, "states_at_fermi_level_with_spin_orbit_per_eV_per_atom": 0.29, "dimensions_of_bonding": 3, "is_polar": false, "nearest_neighbours_Å": {"Pd–Sb": 2.62, "Mn–Sb": 2.73, "La–Sb": 3.46}, "neighbours": {"La": "8 Sb (4 at 3.46 and 4 at 3.63 Å), 6 Pd (4 at 3.48 and 2 at 3.61 Å) and 2 Mn at 3.61 Å [1 more Sb at 4.33 Å]", "Mn": "4 Sb at 2.73 Å, 4 Pd at 3.21 Å and 4 La at 3.61 Å", "Pd1": "4 Sb at 2.73 Å, 4 Mn at 3.21 Å and 4 La at 3.61 Å", "Pd2": "5 Sb (1 at 2.62 and 4 at 2.72 Å) and 4 La at 3.48 Å", "Sb1 and Sb2": "4 Pd at 2.72 Å, 4 Sb at 3.21 Å and 4 La at 3.63 Å [distorted cuboctahedron]", "Sb3": "3 Pd (1 at 2.62 and 2 at 2.73 Å), 2 Mn at 2.73 Å and 4 La at 3.46 Å"}, "lowest_mixture_of_other_formulas": [{"formula": "LaPd2Sb2", "space_group": "P4/nmm", "share_of_atoms": 0.5, "formation_energy_eV_per_atom": -0.955, "structure_is_from": "the Materials Project"}, {"formula": "MnPdSb", "space_group": "F-43m", "share_of_atoms": 0.3, "formation_energy_eV_per_atom": -0.478}, {"formula": "LaSb", "space_group": "Fm-3m", "share_of_atoms": 0.2, "formation_energy_eV_per_atom": -1.534, "structure_is_from": "the Materials Project"}], "energy_above_that_mixture_meV_per_atom": 48}, "notes_on_the_results": {"notes": ["The formation energy is relative to double hcp La, antiferromagnetic δ-Mn (lower in r²SCAN than its usual form), fcc Pd (ferromagnetic in r²SCAN, unlike the real metal; the moments lower that metal by about 10 meV per Pd atom) and rhombohedral Sb.", "It has no gap, as the valence and conduction bands overlap, by at least 0.42 eV.", "With spin–orbit coupling it has no gap, as the valence and conduction bands overlap by at least 0.40 eV. Without it there is none, as they overlap by at least 0.42 eV. The two overlaps come from different k-points, so a change in them needn't all be the coupling's."]}, "run_times": {"relaxation_and_ground_state": ["The learned potential PET-OMat, first guess at the structure, which DFT may not use (10 atoms): 7 s on 4 vCPUs (Intel Xeon).", "r²SCAN single point, 5 runs (10 atoms, spin-polarised): from 17 s (36 k-points) to 34 s (256 k-points, light settings) on 4 vCPUs (AMD EPYC), summing to 2.3 min.", "r²SCAN single point, 7 runs (spin-polarised): from 17 s (10 atoms, 384 k-points) to 40 s (20 atoms, 192 k-points) on 16 vCPUs (AMD EPYC), summing to 3.2 min.", "r²SCAN relaxation, 2 runs (spin-polarised, 5 steps): 24 s (10 atoms, 192 k-points) and 62 s (20 atoms, 96 k-points) on 16 vCPUs (AMD EPYC).", "r²SCAN single point with band energies, 3 runs (20 atoms, 192 k-points, spin-polarised): from 56 s (bands at 26 k-points) to 93 s (bands at 70 k-points) on 16 vCPUs (AMD EPYC), summing to 4.0 min.", "r²SCAN single point with density of states (20 atoms, 75 k-points, 600-point k-mesh for the density of states, spin-polarised): 62 s on 16 vCPUs (AMD EPYC).", "r²SCAN+SOC single point with density of states (20 atoms, 75 k-points, 600-point k-mesh for the density of states): 2.4 min on 16 vCPUs (AMD EPYC).", "r²SCAN+SOC single point with band energies (20 atoms, 75 k-points, bands at 13 k-points): 68 s on 16 vCPUs (AMD EPYC).", "Together these used 3.7 vCPU-hours."]}}